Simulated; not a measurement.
{"material": "amorphous La₂O₃", "defect": "Ba in place of La", "method": "These results are calculated by density functional theory, in the hybrid HSE06 unless a key names another functional. The film is modelled by 6 periodic cells, with no surface, which were chosen from 9 for a low energy and a wide gap. First the learned potential PET-MAD-S 1.6 quenched them from the melt at about 400 K/ps, with springs to keep hot anions from pairing. r²SCAN then aged each by keeping whichever of over 100 local disturbances lowered it, and r²SCAN+rVV10 relaxed it to zero stress. Plain r²SCAN then relaxed its atoms once more. Each site is a random La atom of a cell. The film only relaxes about the defect, and isn't melted or annealed with it, so an impurity that was there during growth may be bonded otherwise. Our plane-wave PAW DFT code relaxed each charge at fixed volume and spin, first in r²SCAN (500 eV) from distorted starts and from the neighbouring charges' structures, and then in HSE06 (450 eV) from the best of those, at Γ. Spin–orbit coupling and zero-point motion are left out. Charged cells have Kumagai and Oba's correction, and vertical levels that of Gake et al., both in our own code, with the film's dielectric constants from perturbation theory in r²SCAN, at Γ in one to three of its cells.", "known_error": "In our tests, mostly on vacancies, H and main-group guests in oxides and nitrides, a site's thermodynamic level in HSE06 moved by 0.05 eV in VASP at the same structures (root mean square), by 0.2 in a cell four times as large, and by 0.2 with 60% more starts, which moved a mean of six sites by 0.1. Most hardly moved, and a few by 1 eV or more. Those starts moved HSE06's vertical levels by 0.4 eV, and formation energies in both HSE06 and r²SCAN by 0.2, apart from two sites in Si₃N₄. Where we compared them, HSE06's gaps of such cells lay from about 1.5 eV under measured ones (SiO₂ and AlN) to about 1 over (Nb₂O₅), so whether a level near an edge is in a real film's gap isn't settled.", "check_against_measurements": "In HSE06, eleven vertical levels in amorphous oxides were 0.9 eV from measured absorption, photoemission and detrapping energies (root mean square), which misses our bar of 0.6, though an absorption also has the attraction that these leave out. The error in a change was 1.2 eV, against 2.1 for predicting none. HSE06's thermodynamic levels in two silicate glasses failed against redox potentials in melts: under 80% of pairs were in order, and changes were worse than predicting none. A melt compensates each charge and these cells don't, and the errors follow the defect's charge, by about 1 eV for each unit.", "definitions": "A level is the Fermi level at which two relaxed charges are equal in energy, whatever barrier lies between them. A vertical level keeps the atoms of its first charge, and has no attraction between electron and hole. Each method's edges are its own highest filled and lowest empty levels of the same cell with nothing added. They can be tail states, and they and the film's own traps can lie on the miscoordinated atoms that a fast quench leaves. U is the level at which a charge gains an electron less that at which it loses one. It is given only at sites where every carrier is on or beside the defect, and the spin on the Ba changes in both steps with no bond between anions made or broken, so its mean needn't be the difference of the mean levels. A carrier counts as spread if under about half of it lies in a sphere of 15 atoms' volume. So small a cell can't hold a shallow, hydrogen-like state. A state with no unpaired electron is spin-restricted. Each method has its own state of each charge, which is the lowest that it found, except that one with a spread carrier has to be 0.7 eV lower to count, and one with a carrier trapped elsewhere 0.5 eV. Charges that weren't tried can be lower, as the film itself can trap further carriers. A bond is any contact within 0.45 Å of the covalent radii's sum that no third atom bridges at over 80°. Formation energies have the Fermi level at the method's own valence edge, and exchange atoms with bcc Ba and double hcp La. They leave out what the glass itself gained, where undoing the defect shows a gain. If the Ba held all the change, its formal valence would be the charge plus 3. An atom's spin or share is that in its Voronoi cell.", "charges_tried": ["0", "−1"], "site": "2 of 6", "place_angstrom": [2.47, 1.95, 6.88], "bonds_of_the_La_that_was_there_in_r2scan": "O at 2.31, O at 2.33, O at 2.35, O at 2.43, O at 2.54, O at 2.76 Å", "the_host_cells_atoms_by_number_of_bonds_in_r2scan": {"La": {"5": 3, "6": 22, "7": 17}, "O": {"3": 2, "4": 45, "5": 16}}, "structure_before_relaxing_made_from_the_r2scan_host": {"lattice_angstrom": [[12.335, 0.01, 0.877], [-0.002, 11.913, -0.196], [0.878, -0.191, 12.396]], "positions_angstrom": {"La1": [11.72, 5.11, 2.46], "La2": [-0.55, 11.29, 6.89], "La3": [0.9, 1.71, 1.1], "La4": [11.91, 8.24, 10.0], "La5": [9.35, 4.81, 5.57], "La6": [5.28, 7.83, 4.28], "La7": [2.35, 6.82, 10.93], "La8": [1.89, 8.21, 2.51], "La9": [5.73, 7.85, 12.79], "La10": [8.53, 6.84, 8.87], "La11": [2.26, 8.27, 6.53], "La12": [7.99, 1.18, 5.45], "La13": [11.58, 1.24, 11.37], "La14": [8.39, 9.95, 6.96], "La15": [6.01, 4.24, 5.28], "La16": [12.45, 4.73, 8.74], "La17": [10.78, 10.87, 4.15], "La18": [6.68, 4.96, 1.93], "La19": [8.9, 7.6, 3.57], "La20": [12.09, 2.6, 5.4], "La21": [7.6, 1.67, 12.26], "La22": [9.28, 2.29, 2.24], "La23": [8.81, 10.61, 10.52], "La24": [4.78, 1.64, 3.23], "La25": [5.71, 0.94, 9.25], "La26": [4.99, 11.0, 5.89], "La27": [4.18, 5.23, 8.03], "La28": [11.47, 10.15, 0.89], "La29": [1.86, 11.37, 3.78], "La30": [7.36, 10.86, 2.18], "La31": [6.46, 4.61, 10.71], "La32": [4.02, 11.33, 0.02], "La33": [5.31, 8.68, 8.92], "La34": [8.42, 8.11, 0.33], "La35": [2.36, 10.85, 9.66], "La36": [3.16, 4.82, 1.18], "La37": [2.68, 2.66, 10.33], "La38": [10.42, 4.86, 11.69], "La39": [9.26, 2.66, 8.71], "La40": [11.43, 7.8, 6.16], "La41": [2.6, 4.99, 4.57], "O42": [13.7, 0.99, 9.83], "O43": [10.68, 9.62, 11.58], "O44": [9.04, 0.3, 3.48], "O45": [5.75, 0.48, 1.49], "O46": [4.12, 3.51, 6.28], "O47": [9.9, 0.02, 6.37], "O48": [3.83, 12.54, 10.68], "O49": [4.22, 10.81, 8.15], "O50": [10.41, 9.34, 8.23], "O51": [6.82, 8.51, 2.63], "O52": [7.16, 2.91, 3.63], "O53": [9.44, 6.22, 1.58], "O54": [1.07, 9.84, 7.94], "O55": [4.53, 5.93, 11.65], "O56": [6.68, -0.18, 10.95], "O57": [13.6, 3.72, 6.82], "O58": [6.92, 11.98, 7.09], "O59": [12.28, 0.83, 3.84], "O60": [8.77, 4.7, 9.81], "O61": [4.46, 9.42, 14.0], "O62": [2.85, 0.79, 2.04], "O63": [1.49, 7.08, 4.57], "O64": [8.97, 3.46, 13.06], "O65": [13.6, 8.9, 11.7], "O66": [9.36, 6.72, 6.78], "O67": [0.82, 0.82, 5.74], "O68": [2.44, 3.52, 12.39], "O69": [7.61, 9.08, 9.07], "O70": [3.99, 6.8, 2.36], "O71": [4.2, 6.32, 5.82], "O72": [7.81, 3.28, 6.62], "O73": [9.55, 9.46, 2.18], "O74": [2.21, 4.11, 8.59], "O75": [9.97, 7.04, 10.69], "O76": [10.15, 0.45, 9.63], "O77": [0.04, 12.14, -0.8], "O78": [4.74, 3.26, 9.47], "O79": [6.17, 6.3, 8.95], "O80": [8.75, 0.69, 0.34], "O81": [6.63, 6.41, 0.06], "O82": [4.5, 4.07, 3.35], "O83": [7.11, 6.02, 4.21], "O84": [11.06, 3.02, 0.91], "O85": [7.36, 2.37, 10.06], "O86": [0.24, 6.95, 7.19], "O87": [5.2, 3.7, 0.49], "O88": [6.73, 9.67, 0.01], "O89": [1.15, 6.62, 0.94], "O90": [3.41, 9.48, 4.81], "O91": [10.41, 3.51, 3.92], "O92": [3.61, 9.33, -1.38], "O93": [6.29, -0.03, 4.3], "O94": [11.18, 3.22, 10.17], "O95": [3.25, 7.37, 8.6], "O96": [12.62, 5.98, 11.01], "O97": [12.51, -1.95, 6.03], "O98": [9.59, 9.13, 5.15], "O99": [1.11, 3.88, 2.87], "O100": [6.24, 9.04, 6.2], "O101": [10.73, 3.74, 7.1], "O102": [12.7, 9.93, 2.89], "O103": [10.87, 6.38, 4.28], "O104": [3.54, 0.73, 5.07], "Ba105": [2.47, 1.95, 6.88]}}, "gap_in_hse06_ev": 4.82, "gap_in_r2scan_ev": 3.8, "levels": [{"charges": "0/−1", "above_valence_edge_in_hse06_ev": 0.64, "below_conduction_edge_in_hse06_ev": 4.19, "above_valence_edge_in_r2scan_ev": 0.34, "notes_on_hse06": ["Here the spin changes on the atoms beside the Ba, and hardly on the Ba itself."]}], "vertical_levels": [{"from_charge": "0", "to_charge": "−1", "above_valence_edge_in_hse06_ev": 2.32, "below_conduction_edge_in_hse06_ev": 2.5}], "states_in_hse06": [{"charge": "0", "unpaired_electrons": 1, "carriers": "on or beside the defect", "lowest_of_the_charges_tried_at_fermi_levels": "below 0.64 eV", "formation_energy_in_r2scan_ev": 3.69, "bonds_of_the_added_Ba": "O at 2.47, O at 2.54, O at 2.55, O at 2.62, O at 2.71 Å", "atoms_with_most_spin": [{"atom": "O71", "spin": 0.49, "from_the_added_atom_angstrom": 4.7, "bonds": "La at 2.49, La at 2.49, La at 2.50, La at 2.55 Å"}, {"atom": "O46", "spin": 0.49, "from_the_added_atom_angstrom": 2.6, "bonds": "La at 2.31, La at 2.37, La at 2.52, Ba at 2.62 Å"}], "other_minima": [{"uncorrected_energy_over_this_in_hse06_ev": -0.34, "unpaired_electrons": 1, "carriers": "some trapped elsewhere in the film"}, {"uncorrected_energy_over_this_in_hse06_ev": -0.18, "unpaired_electrons": 1, "carriers": "some trapped elsewhere in the film"}, {"uncorrected_energy_over_this_in_hse06_ev": 0.05, "unpaired_electrons": 1, "carriers": "some trapped elsewhere in the film"}], "unpaired_electrons_tried_in_either_method": [1], "starts": {"HSE06": 4, "r²SCAN": 10}, "largest_force_ev_per_angstrom": 0.013, "relaxed_positions_of_atoms_that_moved_over_0.15_angstrom": {"La1": [11.78, 4.99, 2.54], "La7": [2.21, 6.66, 10.87], "La9": [5.64, 7.81, 12.64], "La11": [2.13, 8.48, 6.52], "La15": [6.07, 4.25, 5.14], "La18": [6.82, 4.99, 1.84], "La27": [4.2, 5.36, 8.14], "La38": [10.32, 4.97, 11.64], "O42": [13.63, 1.06, 10.1], "O46": [4.07, 3.93, 6.26], "O50": [10.29, 9.49, 8.38], "O53": [9.13, 6.21, 1.59], "O57": [13.59, 3.83, 6.94], "O61": [4.4, 9.34, 13.88], "O68": [2.55, 3.37, 12.48], "O71": [4.42, 6.08, 5.77], "O74": [2.22, 4.61, 9.09], "O75": [9.83, 7.15, 10.67], "O78": [4.72, 3.2, 9.32], "O84": [11.16, 2.96, 1.06], "O95": [3.28, 7.52, 8.41], "O96": [12.4, 6.08, 11.06], "O97": [12.56, -2.02, 6.18], "Ba105": [2.62, 1.89, 7.01]}}, {"charge": "−1", "unpaired_electrons": 0, "lowest_of_the_charges_tried_at_fermi_levels": "above 0.64 eV", "formation_energy_in_r2scan_ev": 4.03, "correction_included_in_hse06_ev": 0.05, "bonds_of_the_added_Ba": "O at 2.49, O at 2.54, O at 2.54, O at 2.56, O at 2.74 Å", "unpaired_electrons_tried_in_either_method": [0], "starts": {"HSE06": 2, "r²SCAN": 8}, "largest_force_ev_per_angstrom": 0.019, "relaxed_positions_of_atoms_that_moved_over_0.15_angstrom": {"La1": [11.79, 5.01, 2.56], "La7": [2.26, 6.65, 10.81], "La20": [12.21, 2.6, 5.5], "O42": [13.63, 1.02, 10.1], "O46": [4.19, 3.73, 6.24], "O50": [10.33, 9.43, 8.34], "O53": [9.16, 6.22, 1.6], "O57": [13.65, 3.84, 6.95], "O68": [2.55, 3.36, 12.45], "O71": [4.07, 6.52, 5.85], "O74": [2.24, 4.57, 9.05], "O75": [9.85, 7.13, 10.67], "O77": [-0.01, 12.02, -0.71], "O84": [11.16, 2.95, 1.06], "O96": [12.41, 6.05, 11.03], "Ba105": [2.66, 1.85, 7.0]}}]}